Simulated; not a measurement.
{"property": "how strain changes a point defect's energies", "host": "hcp Ru", "formula": "Ru", "defect": "Cu on a site of Ru", "symbol": "Cu_Ru", "method": "Plane-wave PAW DFT, in a supercell of 96 sites with 6×6×6 k-points, Methfessel–Paxton smearing of 0.2 eV and the defect's own symmetry, at 0 K and without vibrations, dispersion or spin–orbit coupling. It started on that site and was rattled and relaxed, and no other site was searched. PBEsol relaxed the atoms to 0.005 eV/Å without strain, and to 0.01 at each strain of the series. r²SCAN and RPBE each moved the atoms again, without strain. Each method has its own lattice and elastic constants, and its cutoff's middle is 390 eV in PBEsol, 450 eV in r²SCAN and 390 eV in RPBE. Each relaxed cell was searched for lower electronic states of that symmetry. A strained one starts from the unstrained structure and magnetic order, so another form may come lower under strain. Dipoles come from the stress less the perfect supercell's, averaged over the defect's own symmetry.", "known_error": "On about 4×4×4 k-points the main method (PBEsol, or RPBE in Fe, Co and Ni) missed 63 measured volumes of solutes and vacancies in elemental metals by just over 25% of their mean size on average, with every clear sign right, which narrowly fails a mark that was set beforehand. It was worst in iron and for both vacancies that were checked, whose contractions came out about twice the measured ones. No compound was checked. The series' departures from straight lines depend on the k-mesh, and are unsure.", "definitions": "Strain and stress are positive in tension. The conventional cell's a lies along x and its b in the plane of x and y, and tensors are listed as xx, yy, zz, yz, xz and xy. The elastic dipole is minus the formation energy's slope in the strain, with the atoms' chemical potentials fixed. The relaxation volume is that energy's slope in the pressure, where 1 Å³ is 6.24 meV/GPa. It's the crystal's change of volume at a fixed number of sites. An atom's listed neighbours are only its nearest, and may leave out bonds that are over about a tenth longer. Under biaxial strain the crystal is a film on the named plane with a free face, and under uniaxial stress a bar along the named direction with free sides, both by linear elasticity.", "notes": ["In this host the slopes under biaxial strain or uniaxial stress may depend on the k-mesh. In three of eight repeats on a finer k-mesh in non-cubic metals, a single defect's slope under biaxial strain or uniaxial stress moved by 12 to 17%, while its volume held."], "host_crystal": {"space_group": "P6_3/mmc", "a_b_c_Å": {"PBEsol": [2.691, 2.691, 4.247], "r²SCAN": [2.704, 2.704, 4.262], "RPBE": [2.734, 2.734, 4.312]}, "volume_per_atom_Å3": {"PBEsol": 13.32, "r²SCAN": 13.49, "RPBE": 13.96}, "bulk_modulus_GPa": {"PBEsol": 347, "r²SCAN": 338, "RPBE": 296}, "elastic_constants_in_PBEsol_GPa": {"C11": 630, "C12": 203, "C13": 189, "C33": 711, "C44": 209, "C66": 214}}, "structure_in_PBEsol": {"point_group_within_0.04_Å": "-6m2", "in_words": "One Cu has 12 Ru at 2.64 to 2.70 Å, and lies on a site of Ru, which in the perfect crystal has 12 neighbours at a mean 2.66 Å.", "nearest_atoms_Å": ["Cu 0.00 0.00 0.00", "Ru 1.34 -0.77 2.14", "Ru 1.34 -0.77 -2.14", "Ru 0.00 1.54 2.14", "Ru -1.34 -0.77 2.14", "Ru 0.00 1.54 -2.14", "Ru -1.34 -0.77 -2.14", "Ru -1.35 2.33 0.00", "Ru -2.70 0.00 0.00", "Ru 1.35 -2.34 0.00", "Ru 2.70 0.00 0.00", "Ru -1.35 -2.34 0.00", "Ru 1.35 2.33 0.00"]}, "Bader_charges_and_volumes_in_PBEsol": "Cu +0.05 e and 10.7 Å³", "elastic_dipole_eV": {"PBEsol": [-3.0, -3.0, -2.0, 0.0, 0.0, 0.0], "r²SCAN": [-3.0, -3.0, -1.9, 0.0, 0.0, 0.0], "RPBE": [-2.0, -2.0, -1.0, 0.0, 0.0, 0.0]}, "relaxation_volume_Å3": {"PBEsol": -1.2, "r²SCAN": -1.3, "RPBE": -0.9}, "slopes_of_the_formation_energy": {"meV_per_%_of_biaxial_strain": {"(0 0 1)": {"PBEsol": 49, "r²SCAN": 49, "RPBE": 35}}, "meV_per_%_of_strain_under_uniaxial_stress": {"[1 0 0]": {"PBEsol": 18, "r²SCAN": 18, "RPBE": 13}}}, "agreement_of_the_methods": "Each of the defect's volumes and slopes has 3 methods. Of the 3 that aren't close to zero, they agree on every sign, and their range is a median 28% of the largest size.", "series_in_PBEsol": {"hydrostatic_pressure": {"volume_change_%": [-1.5, 0.0, 1.5], "pressure_GPa": [5.41, 0.0, -5.01], "defect": {"change_in_formation_energy_meV": [-44, 0, 37], "mean_distance_from_Cu_to_its_12_nearest_Ru_Å": [2.652, 2.667, 2.683]}}, "biaxial_strain_on_(0 0 1)": {"strain_%": [-2.0, -1.0, 0.0, 1.0, 2.0], "stress_GPa": [-16.55, -7.79, 0.0, 6.87, 12.88], "volume_change_per_unit_strain": 1.47, "defect": {"change_in_formation_energy_meV": [-129, -57, 0, 41, 64], "mean_distance_from_Cu_to_its_12_nearest_Ru_Å": [2.639, 2.653, 2.667, 2.682, 2.697]}}, "uniaxial_stress_along_[1 0 0]": {"strain_%": [-1.0, 0.0, 1.0], "stress_GPa": [-5.65, 0.0, 5.15], "volume_change_per_unit_strain": 0.54, "defect": {"change_in_formation_energy_meV": [-23, 0, 14], "mean_distance_from_Cu_to_its_12_nearest_Ru_Å": [2.662, 2.667, 2.673]}}}, "run_times": ["PBEsol relaxation, in the DFT code (96 atoms): 32 s on 32 vCPUs (AMD EPYC).", "PBEsol relaxation and search for lower states of the perfect supercell, in the DFT code (96 atoms): 78 s on 32 vCPUs (AMD EPYC).", "PBEsol relaxation and search for lower states, in the DFT code (96 atoms): 301 s on 32 vCPUs (AMD EPYC).", "PBEsol relaxations and searches for lower states under strain of the perfect supercell, in the DFT code, 3 runs (96 atoms): 152 to 347 s each on 32 vCPUs (AMD EPYC).", "PBEsol relaxations and searches for lower states under strain, in the DFT code, 3 runs (96 atoms): 467 to 861 s each on 32 vCPUs (AMD EPYC).", "r²SCAN relaxation and search for lower states of the perfect supercell, in the DFT code (96 atoms): 107 s on 32 vCPUs (AMD EPYC).", "r²SCAN relaxation and search for lower states, in the DFT code (96 atoms): 352 s on 32 vCPUs (AMD EPYC).", "RPBE relaxation and search for lower states of the perfect supercell, in the DFT code (96 atoms): 71 s on 32 vCPUs (AMD EPYC).", "RPBE relaxation and search for lower states, in the DFT code (96 atoms): 226 s on 32 vCPUs (AMD EPYC)."]}